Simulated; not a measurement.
{"formula": "NBrCl", "space_group": "P-1", "property": "electric field gradients and quadrupole couplings", "method": {"name": "r²SCAN+rVV10", "program": "dft", "known_error": "In our tests on 74 crystals, 83 quadrupole couplings of various elements lay typically 10% from the measured ones, and within 25% four times in five, though small ones can be far off."}, "notes": ["The gradients are for atoms at rest. Vzz is the tensor's principal value of largest size. A coupling is the size of eQVzz/h, for the isotope's tabulated quadrupole moment Q (Stone, IAEA, INDC(NDS)-0833, 2021). A site's number counts its element's sites in the structure's order.", "The remaining notes are on the crystal's structure and ground state.", "The gap of a halide in r²SCAN+rVV10 is typically 25 to 35% too narrow, by our tests."], "values": {"sites": {"N": {"Vzz_1e21_V_per_m2": -11.4, "asymmetry": 0.01, "isotope": "14N", "quadrupole_coupling_size_MHz": 5.63, "highest_NQR_line_MHz": 4.24}, "Br1": {"Vzz_1e21_V_per_m2": 129, "asymmetry": 0.06, "isotope": "79Br", "quadrupole_coupling_size_MHz": 960, "highest_NQR_line_MHz": 480}, "Br2": {"Vzz_1e21_V_per_m2": 128, "asymmetry": 0.05, "isotope": "79Br", "quadrupole_coupling_size_MHz": 954, "highest_NQR_line_MHz": 477}, "Cl": {"Vzz_1e21_V_per_m2": -26.0, "asymmetry": 0.45, "Vzz_axis": "at 90° to its shortest bond (to Br)", "isotope": "35Cl", "quadrupole_coupling_size_MHz": 51.4, "highest_NQR_line_MHz": 26.5}}}, "structure": {"cell": {"a": 3.898, "b": 6.469, "c": 6.811, "alpha": 67.94, "beta": 82.74, "gamma": 89.21}, "sites": [["N", "2i", 0.1086, 0.5134, 0.4367], ["Br", "1a", 0, 0, 0], ["Br", "1f", 0.5, 0, 0.5], ["Cl", "2i", 0.2566, 0.7469, 0.8471]], "relaxed_in": "r²SCAN+rVV10", "starting_structure": "a calculated one from the Alexandria database"}, "ground_state": {"method": "r²SCAN+rVV10", "program": "dft", "energy_above_hull_meV_per_atom": 14, "magnetic_order": "none"}, "notes_on_the_results": {"notes": ["By Löwdin's projections, Cl's p orbital along the axis of Vzz holds 1.99 electrons, and the two across it 1.55 each on average. These counts move charge from anions to cations, so they compare only between sites with like neighbours, and to about 0.03 electron. In our tests such counts followed large changes of a gradient, but not always those of about 10%.", "The remaining notes are on the crystal's structure and ground state.", "The crystal's relaxation began in space group P1 with 6 atoms in the primitive cell, and ended within 0.03 Å of the higher symmetry of space group P-1."]}, "run_times": {"this_property": ["r²SCAN+rVV10 single point with electric field gradients (6 atoms, 240 k-points): 7 s on 16 vCPUs (Intel Xeon).", "r²SCAN+rVV10 single point (6 atoms, 240 k-points): 8 s on 16 vCPUs (Intel Xeon).", "Together these used 4.0 vCPU-minutes."]}}